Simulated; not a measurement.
{"formula": "Sc4Np4O11", "space_group": "Pm", "property": "magnetic ground state among collinear orders", "method": {"name": "r²SCAN+U (U = 1 eV on Np)", "program": "dft", "known_error": "Our tests don't give its error for the magnetic order of a compound of Np or Pu, and it can choose the wrong order, or give one to a crystal that really has none."}, "notes": ["The moments are spins alone, and a site's is that within a sphere whose radius is about 0.4 of its atom's shortest bond.", "A label such as Np1 counts that element's sites, in the structure's order.", "The values with spin–orbit coupling rest on a further run, with no atom moved and the spins started along c. All the others leave it out. A small change in an actinide's spin doesn't show that the coupling matters little.", "The moments on neptunium are the spins alone, without the orbital moment, which opposes the spin and is usually as large or larger. The real moments on neptunium, and their order, may be quite different, or they may vanish."], "caution": "Some of these results are doubtful; see the notes after them.", "structure": {"cell": {"a": 5.6, "b": 7.995, "c": 5.798, "beta": 90.17}, "sites": [["Sc", "2c", 0, 0.2498, 0], ["Sc", "2c", 0.4986, 0.2505, 0.4996], ["Np", "1a", 0.0079, 0, 0.5515], ["Np", "1a", 0.491, 0, 0.0504], ["Np", "1b", 0.5254, 0.5, 0.9486], ["Np", "1b", 0.9924, 0.5, 0.4522], ["O", "1a", 0.5996, 0, 0.4642], ["O", "1a", 0.8956, 0, 0.9621], ["O", "1b", 0.3983, 0.5, 0.5333], ["O", "2c", 0.1894, 0.2011, 0.3044], ["O", "2c", 0.3048, 0.1987, 0.8055], ["O", "2c", 0.6911, 0.2984, 0.1932], ["O", "2c", 0.8061, 0.2996, 0.6932]], "relaxed_in": "r²SCAN+U (U = 1 eV on Np)", "starting_structure": "a calculated one from the Open Quantum Materials Database"}, "values": {"magnetic_order": "antiferromagnetic", "kind_of_order_is_decided_in_this_method": true, "net_moment_μB_per_formula_unit": 0.0, "site_moments_μB": {"Np1": [3.38, -3.38], "Np2": [3.37, -3.37], "Np3": [3.41, -3.41], "Np4": [3.37, -3.37]}, "with_spin_orbit": {"sizes_of_spin_moments_μB": {"Np": 3.25}}, "without_it_on_the_same_k_points": {"sizes_of_spin_moments_μB": {"Np": 3.38}}, "list_of_orders": [{"order": "spins opposed in none of the Np3–Np4 pairs at 3.88 Å, none at 3.92 Å, all of the Np1–Np2 pairs at 3.96 Å, all of the Np1–Np3 pairs at 5.35 Å, half of the Np2–Np4 pairs at 5.42 Å and none of the Np1–Np3 pairs at 5.46 Å", "energy_meV_per_magnetic_atom": -13.6}, {"order": "the ground state's order (spins opposed in all of the Np3–Np4 pairs at 3.88 Å, none at 3.92 Å, half of the Np1–Np2 pairs at 3.96 Å, none of the Np1–Np3 pairs at 5.35 Å, half of the Np2–Np4 pairs at 5.42 Å and all of the Np1–Np3 pairs at 5.46 Å)", "energy_meV_per_magnetic_atom": -13.6}, {"order": "spins opposed in all of the Np3–Np4 pairs at 3.88 Å, all at 3.92 Å, all of the Np1–Np2 pairs at 3.96 Å, none of the Np1–Np3 pairs at 5.35 Å, none of the Np2–Np4 pairs at 5.42 Å and none of the Np1–Np3 pairs at 5.46 Å", "energy_meV_per_magnetic_atom": -13.1}, {"order": "spins opposed in none of the Np3–Np4 pairs at 3.88 Å, all at 3.92 Å, half of the Np1–Np2 pairs at 3.96 Å, all of the Np1–Np3 pairs at 5.35 Å, all of the Np2–Np4 pairs at 5.42 Å and all of the Np1–Np3 pairs at 5.46 Å", "energy_meV_per_magnetic_atom": -11.4}, {"order": "parallel spins", "energy_meV_per_magnetic_atom": 0}]}, "ground_state": {"method": "r²SCAN+U", "program": "dft", "energy_above_hull_meV_per_atom": 56}, "notes_on_the_results": {"notes": ["By their coarse meshes of k-points, the list's energies can be several meV off.", "The lowest calculated mixture of competing phases rests on the fitted energy of Np, with which that metal's compounds can be off by 1 eV for each of its atoms. Alloys and other metal-rich compounds of Np are left out in r²SCAN+U, and one of them might lower the mixture.", "Spins are opposed in all of the Np3–Np4 pairs at 3.90 Å and in none at 3.91 Å. The pairs that O bridges at over 140° are Np–O–Np at 5.35 Å (156°), all parallel; Np–O–Np at 5.41 Å (156°), half opposed; and Np–O–Np at 5.44 Å (157°), all opposed.", "This is the lowest state found from 34 collinear starts. The list's distances and energies, per Np, are from rougher runs with fewer k-points, on the structure relaxed from parallel spins. With the two compared states relaxed and with the full k-points, this state lies 13.8 meV per Np below parallel spins. The list leaves out further states, from −12.0 up.", "The electrons with a U may settle in several states, and this is the lowest that a search found in this cell."]}}